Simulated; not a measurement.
{"formula": "C30H36Br2N2O4", "space_group": "P-1", "property": "effective masses", "method": {"name": "r²SCAN+rVV10 without spin–orbit coupling or phonons, as the bare bands' conductivity masses, averaged over each edge's carriers at 300 K", "program": "The DFT code and BoltzTraP2 26.3.1"}, "notes": ["A carrier's mass is the harmonic mean over directions.", "The distance to the next band is the least at one k-point, among the states within 0.1 eV of the edge.", "Values are capped at 50 mₑ. A heavier mass is only rough, and the interpolation's noise can make it far too light.", "Coordinates of k are in the reciprocal axes of the conventional cell."], "caution": "The crystal's structure or ground state is in some doubt; see the notes after the results.", "structure": {"cell": {"a": 4.519, "b": 8.245, "c": 18.203, "alpha": 86.94, "beta": 85, "gamma": 89.33}, "sites": [["C", "2i", 0.0407, 0.0674, 0.4756], ["C", "2i", 0.0559, 0.6438, 0.5666], ["C", "2i", 0.1162, 0.7857, 0.515], ["C", "2i", 0.1523, 0.4622, 0.253], ["C", "2i", 0.168, 0.5907, 0.1226], ["C", "2i", 0.196, 0.7188, 0.9918], ["C", "2i", 0.2342, 0.8443, 0.8607], ["C", "2i", 0.2466, 0.6074, 0.2014], ["C", "2i", 0.2539, 0.4819, 0.3294], ["C", "2i", 0.2707, 0.0554, 0.4179], ["C", "2i", 0.2672, 0.7355, 0.0713], ["C", "2i", 0.3091, 0.8599, 0.9399], ["C", "2i", 0.3364, 0.7725, 0.4583], ["C", "2i", 0.356, 0.2029, 0.3712], ["C", "2i", 0.4098, 0.9055, 0.4092], ["H", "2i", 0.0452, 0.2926, 0.0099], ["H", "2i", -0.0062, 0.8452, 0.8569], ["H", "2i", 0.0726, 0.4254, 0.8777], ["H", "2i", 0.089, 0.5524, 0.7431], ["H", "2i", 0.1455, 0.7191, 0.2229], ["H", "2i", 0.1454, 0.5865, 0.3544], ["H", "2i", 0.1632, 0.8467, 0.0925], ["H", "2i", 0.2176, 0.974, 0.9608], ["H", "2i", 0.2485, 0.3508, 0.2307], ["H", "2i", 0.2702, 0.4792, 0.1014], ["H", "2i", 0.292, 0.6047, 0.9718], ["H", "2i", 0.3201, 0.7303, 0.8388], ["H", "2i", 0.3286, 0.9429, 0.8238], ["H", "2i", 0.4552, 0.6584, 0.4527], ["H", "2i", 0.4875, 0.6241, 0.2012], ["H", "2i", 0.4935, 0.4974, 0.3268], ["H", "2i", 0.4496, 0.1313, 0.0586], ["H", "2i", 0.5076, 0.7518, 0.0726], ["O", "2i", 0.2044, 0.5194, 0.5629], ["O", "2i", 0.4268, 0.7915, 0.6735], ["N", "2i", 0.1798, 0.3414, 0.3804], ["Br", "2i", 0.3036, 0.1389, 0.6691]], "relaxed_in": "r²SCAN+rVV10", "starting_structure": "a measured one from the Crystallography Open Database"}, "values": {"electron_mass_mₑ": 5.3, "electron_masses_by_direction_mₑ": {"at 5° from b": 1.8, "at 5° from a": 42, "normal to the ab plane": "over 50"}, "electron_density_of_states_mass_mₑ": 6.9, "effective_density_of_conduction_states_at_300_K_per_cm3": 4.6e+20, "conduction_bottom_at": "zone-boundary point k = (0, 0.5, 0.5)", "distance_to_the_next_conduction_band_eV": 1.37, "hole_mass_mₑ": 3.8, "hole_masses_by_direction_mₑ": {"at 3° from a": 1.4, "at 2° from b": 11, "normal to the ab plane": "over 50"}, "hole_density_of_states_mass_mₑ": 3.6, "effective_density_of_valence_states_at_300_K_per_cm3": 1.7e+20, "valence_top_at": "zone-boundary point k = (0.5, 0.5, 0)", "distance_to_the_next_valence_band_eV": 0.13}, "ground_state": {"method": "r²SCAN+rVV10", "program": "dft", "energy_above_hull_meV_per_atom": 159, "magnetic_order": "none"}, "notes_on_the_results": {"notes": ["Electrons, whose edge lies at the zone-boundary point k = (0, 0.5, 0.5): 1.84 mₑ at 5° from b, 42.4 at 5° from a and over 100000 normal to the ab plane, with a harmonic mean of 5.29. Their density-of-states mass, with all bands and valleys, is 6.91 mₑ. At the edge's own wavevector, the next band lies 1.73 eV higher. Among the states within 0.1 eV of the edge, that vertical distance falls to about 1.37 eV.", "Holes, whose edge lies at the zone-boundary point k = (0.5, 0.5, 0): 1.41 mₑ at 3° from a, 11.0 at 2° from b and 1300 normal to the ab plane, with a harmonic mean of 3.76. Their density-of-states mass, with all bands and valleys, is 3.63 mₑ. At the edge's own wavevector, the next band lies 0.28 eV lower. Among the states within 0.1 eV of the edge, that vertical distance falls to about 0.13 eV.", "The remaining notes are on the crystal's structure and ground state.", "In our tests on crystals of molecules, so narrow a gap in r²SCAN+rVV10 was typically 25 to 40% narrower than HSE06's, which may itself be too narrow."], "on_the_method": {"known_error": "We have no test on crystals of molecules or on bands as narrow as its electrons' and holes', whose masses depend strongly on the functional, and whose real carriers often hop as small polarons."}}, "run_times": {"this_property": ["r²SCAN+rVV10 single point with band energies, 5 runs (74 atoms, 18 k-points): from 25 s (bands at 41 k-points) to 72 s (bands at 284 k-points) on 16 vCPUs, summing to 3.5 min.", "BoltzTraP2, band interpolation and Boltzmann transport (74 atoms, 5 bands, 547 irreducible k-points): 5 s on 4 vCPUs (AMD EPYC).", "Together these used 56 vCPU-minutes."]}}